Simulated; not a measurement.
{"formula": "ScAu2Ge", "space_group": "Cmcm", "property": "orbital make-up of the electronic states", "method": {"name": "r²SCAN, with Löwdin's projections of the states", "program": "our DFT code", "known_error": "In our tests on 61 crystals, our DFT code and VASP agreed within 0.05 eV on a centre and 1 point on a share nine times in ten, but another choice of orbitals often changes a share by 10 to 60% of itself, and typically moves a centre by 0.1 eV, or by 0.3 for an early metal's d and 0.7 for a metal's p."}, "notes": ["Our DFT code projects the states on free atoms' orbitals, made orthogonal by Löwdin's method, and our own script averages over energy, so counts and shares are approximate.", "A shell's centre is the mean energy of the middle 80% of its filled states, over all its element's atoms, and its marks are the means around their 10% and 90% points. Its count includes its share of the bonds, so a formally empty shell has one too.", "Energies are from the Fermi level, and states are counted down to −12 eV, or −17 for Sc 3d, Ge 4s and Ge 4p. A shell may have gaps between its marks, so its centre is a mean and needn't be a level. Weight in a distant band can pull a mark far out, and the centre too.", "Densities of states are of both spins, and are converged to about 5%, except beside narrow peaks and in dips. Those at the Fermi level are averaged over about 0.1 eV, so beside a steep edge they take in its tail.", "The rest of the states lies in shells that aren't named, such as most elements' outer s, or in no orbital, as between the atoms. Most metals' empty p shells aren't projected on, so their neighbours' counts and shares take in part of that weight.", "The d shell of Sc is wide enough to take in part of the neighbours' states, so its weight in the filled states and at the Fermi level can be too high.", "These states are calculated without spin–orbit coupling, which would split Au 5d."], "structure": {"cell": {"a": 4.006, "b": 10.33, "c": 7.104}, "sites": [["Sc", "4c", 0, 0.0606, 0.25], ["Au", "8f", 0, 0.372, 0.0477], ["Ge", "4c", 0, 0.7753, 0.25]], "relaxed_in": "r²SCAN", "starting_structure": "a calculated one from the Alexandria database"}, "values": {"filled_shells": {"Sc 3d": {"electrons_per_atom": 1.8, "centre_eV": -2.37, "lower_mark_eV": -6.5, "upper_mark_eV": -0.3}, "Au 5d": {"electrons_per_atom": 9.6, "centre_eV": -5.23, "lower_mark_eV": -6.6, "upper_mark_eV": -3.4}, "Ge 4s": {"electrons_per_atom": 1.6, "centre_eV": -9.14, "lower_mark_eV": -11.2, "upper_mark_eV": -2.6}, "Ge 4p": {"electrons_per_atom": 3.4, "centre_eV": -3.77, "lower_mark_eV": -7.2, "upper_mark_eV": -0.6}}, "states_at_the_fermi_level_per_eV_per_atom": 0.36, "mean_states_per_eV_per_atom_in_ranges_from_the_fermi_level": {"−1.5 to 0 eV": 0.44, "−0.3 to 0 eV": 0.41, "0 to 0.3 eV": 0.34, "0 to 1.5 eV": 0.56}, "shares_at_the_fermi_level_percent": {"Sc 3d": 42, "Ge 4p": 29, "Au 5d": 16, "Ge 4s": 2, "the rest": 11}, "states_at_the_fermi_level_per_eV_per_atom_of_its_element": {"Sc 3d": 0.61, "Au 5d": 0.11, "Ge 4s": 0.032, "Ge 4p": 0.41}}, "ground_state": {"method": "r²SCAN", "program": "our DFT code", "energy_above_hull_meV_per_atom": 108, "magnetic_order": "none"}, "notes_on_the_results": {"notes": ["Within 1.5 eV of the Fermi level the density of states, per eV and atom and averaged over about 0.1 eV, is highest (1.22) at +1.20 eV. Within 1.5 eV of the Fermi level it is lowest (0.25) at +0.60 eV.", "The remaining notes are on the crystal's structure and ground state.", "The crystal's relaxation began in space group P2_1/m with 8 atoms in the primitive cell, and ended within 0.03 Å of the higher symmetry of space group Cmcm."]}, "run_times": {"this_property": ["Our DFT code, r²SCAN single point with density of states (8 atoms, 350 k-points, 2,340-point k-mesh for the density of states): 59 s on 16 vCPUs (Intel Xeon)."]}}